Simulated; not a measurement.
{"formula": "BaY4Si5O17", "space_group": "P2_1/m", "property": "point defect", "of": {"defect": "Al on Si's site", "site": ["Si", "2e", 0.0644, 0.25, 0.7807]}, "method": {"name": "r²SCAN supercell at one k-point, searched from several starting structures in PBEsol, corrected for its size, and set against HSE06's band edges", "program": "VASP 6.6.1, with our DFT code for the band edges and the permittivity, and pydefect 0.10.1 for the correction", "known_error": "Twenty-four acceptors' levels were 0.26 eV from measured ones on average, and mostly too deep, and localised holes were up to 0.8 eV too deep; formation energies were 0.5 eV off for Schottky and Frenkel pairs, nearly all in halides, and a like calculation of neutral oxygen vacancies was 0.8 eV off."}, "notes": ["The remaining notes are on the crystal's structure and ground state.", "The gap in r²SCAN is typically 20 to 30% too narrow, by our tests."], "caution": "Some of these results are doubtful; see the notes after them.", "structure": {"cell": {"a": 5.542, "b": 19.794, "c": 6.881, "beta": 106.65}, "sites": [["Ba", "2e", 0.2433, 0.25, 0.3107], ["Y", "4f", 0.3011, 0.0389, 0.6182], ["Y", "4f", 0.3523, 0.6584, 0.0185], ["Si", "2e", 0.0644, 0.25, 0.7807], ["Si", "4f", 0.1968, 0.0608, 0.0956], ["Si", "4f", 0.2284, 0.6358, 0.4927], ["O", "2a", 0, 0, 0], ["O", "2e", 0.3559, 0.25, 0.9186], ["O", "2e", 0.8665, 0.25, 0.9142], ["O", "4f", 0.0184, 0.1837, 0.6304], ["O", "4f", 0.0437, 0.1284, 0.1151], ["O", "4f", 0.1031, 0.5635, 0.5188], ["O", "4f", 0.3624, 0.6735, 0.703], ["O", "4f", 0.3696, 0.0732, 0.9412], ["O", "4f", 0.3741, 0.0342, 0.3131], ["O", "4f", 0.4194, 0.6295, 0.3516]], "relaxed_in": "r²SCAN", "starting_structure": "a calculated one from the Materials Project"}, "values": {"host_band_gap_eV": 6.64, "stable_charges": [0, -1], "further_charges_may_be_stable": true, "transition_levels": [{"charges": "0/-1", "above_valence_band_eV": 1.39, "below_conduction_band_eV": 5.26, "kind": "hole localised at the defect"}], "formation_energy_with_fermi_level_at_valence_band_top_eV": {"0": 1.64, "-1": 3.02}, "formation_energy_with_fermi_level_in_mid_gap_eV": -0.3, "growth_for_these_energies": {"favours_the_defect": "most", "chemical_potentials_from_elements_at_0_K_eV": {"Al": -6.75, "Si": -7.11}, "in_equilibrium_with": ["O₂ gas at 1000 K and 1 bar", "solid Y₂Si₂O₇ from the Materials Project", "solid BaY₂Si₃O₁₀ from the Materials Project", "solid Y₂SiO₅ from the Materials Project", "solid BaAl₂Si₂O₈ from the Materials Project"]}, "unpaired_electrons": {"0": 1, "-1": 0}, "capture_of_a_carrier": {"charge_before": 0, "captures": "electron", "zero_phonon_line_eV": 5.26, "relaxation_energy_eV": 1.35, "mean_phonon_energy_meV": 67, "huang_rhys_factor": 20.2, "classical_barrier_to_nonradiative_capture_eV": 2.81, "emission_peak_if_radiative_eV": 3.9, "emission_width_at_300_K_eV": 0.77}}, "ground_state": {"method": "r²SCAN", "program": "our DFT code", "energy_above_hull_meV_per_atom": 0, "magnetic_order": "none"}, "notes_on_the_results": {"notes": ["Charges from +1 to −1 were calculated, in a supercell of 162 atoms whose images lie 10.0 Å apart. There, at one mean-value k-point, away from Γ, VASP relaxed ten defect structures with PBEsol, and then, with r²SCAN, the best at each charge that the defect held. A relaxation stops, often at its first step in the second functional, once it is predicted to gain under 4 meV more in the first or 8 meV in the second, and that gain is counted. One that runs out of steps may have up to 50 meV left. The size correction (after Kumagai and Oba) uses a static permittivity of 8.8 to 10.8 by axis. Of three sites it is on the one that is lowest at a charge of −1, by 0.54 and 0.70 eV in PBEsol. Its other charges were started only there, and on another site its levels may differ.", "Aligned by the mean electrostatic potential, HSE06's valence-band top lies 0.81 eV below r²SCAN's, and its conduction-band bottom 0.28 eV above r²SCAN's, whose gap is 5.56 eV with the supercell's settings. Unless it is said below, a deep level stays put while those edges move, so its depth changes by that edge's shift.", "At the level (0/−1) the hole is localised on a single O (one with 1 Ba, 1 Si and 1 Y neighbours). Its energy is taken from the orbital that it empties, in the distorted cell with that orbital filled, since r²SCAN would spread it out, and moves with the valence-band top from r²SCAN to HSE06. It isn't known whether the defect can turn positive, since no starting structure put a second hole into the first one's distortion.", "At a charge of −1, it has 4 O at 1.75 Å, where Si had 4 O at 1.62 to 1.65 Å. At a charge of 0 the defect has the localised hole. 73% of its orbital is on one O, with 14% on another O nearby. The first O's bond to Si, of 1.62 Å, lengthens by 0.05 Å, its bond to Y, of 2.19 Å, lengthens by 0.22 Å, and its bond to Ba, of 2.69 Å, lengthens by 0.16 Å.", "At a charge of 0 the defect can capture an electron from the conduction-band bottom, which frees 5.26 eV. The atoms then move, by 4.4 amu^½ Å in mass-weighted distance, and give 1.35 eV to phonons, so the emission peaks at 3.90 eV. Of that relaxation, 0.25 eV is the correction for the cell's size, mostly for the ions' polarisation beyond it. The motion and its forces are only those within the cell. By the forces that set off that motion, the phonons' mean energy is 67 meV, and so the Huang–Rhys factor is 20. That makes the band 0.71 eV wide at half its height in the cold, and 0.77 eV at 300 K. The two states' parabolas cross 2.8 eV up, which is the classical barrier to capture without light. Any error in HSE06's gap passes into these energies. Stiff modes rule the phonons' mean energy, so the Huang–Rhys factor is a lower bound. The electron is taken from its band's edge, though by this method it first traps itself in this crystal, by 0.44 eV, which would lower the zero-phonon line by as much. In our tests in GaN, this method's emission peaks were 0.15 to 0.9 eV too low.", "By this method a hole also traps itself in the perfect crystal, by 1.13 eV, so no more than the rest of its depth binds it to the defect.", "O₂ is taken as no richer than at 1000 K and 1 bar, and all else is at 0 K. With the Fermi level less than 3.62 eV below the conduction-band bottom its energy is below zero, so it would form until it had pushed the Fermi level back.", "Only the nearest neighbours are listed, so longer bonds may be left out. HSE06 often makes so wide a gap too narrow, by a few tenths of an eV or, in the widest, by over 2 eV, so levels may lie further from one edge or both than is given, and one just inside the true gap may be missed. The edges' error also passes into the formation energies of charged states, and of those with a shallow or localised carrier."]}, "run_times": {"this_property": ["Our DFT code, r²SCAN single point (54 atoms, 12 k-points): 11 s on 16 vCPUs (AMD EPYC).", "Our DFT code, HSE06 single point with band energies (54 atoms, 10 k-points, bands at 2 k-points): 4.4 min on 32 vCPUs (AMD EPYC).", "Our DFT code, r²SCAN single point with band energies (54 atoms, 24 k-points, bands at 4 k-points): 20 s on 16 vCPUs (AMD EPYC).", "Our DFT code, r²SCAN DFPT Γ-point phonons, permittivity and Born charges with their ground state (54 atoms, 12 k-points, further k-points of its own for the field's response): 5.2 min on 16 vCPUs (AMD EPYC).", "pydefect, finite-size charge corrections, 16 runs: 3 to 7 s each on 4 vCPUs, summing to 60 s.", "Its runs, timed or not, include those on the perfect crystal, and any on an element, but not those behind its hull of competing phases."]}}